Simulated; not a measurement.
{"formula": "LuCuZrS4", "space_group": "Imma", "property": "electric field gradients and quadrupole couplings", "method": {"name": "r²SCAN", "program": "dft", "known_error": "In our tests on 74 crystals, 83 quadrupole couplings of various elements lay typically 10% from the measured ones, and within 25% four times in five, though small ones can be far off."}, "notes": ["The gradients are for atoms at rest. Vzz is the tensor's principal value of largest size. A coupling is the size of eQVzz/h, for the isotope's tabulated quadrupole moment Q (Stone, IAEA, INDC(NDS)-0833, 2021). A site's number counts its element's sites in the structure's order.", "Spin–orbit coupling is left out, which can move the gradients at and beside Lu. In our tests it moved some heavy elements' by next to nothing, and Bi's in Bi₂Se₃ by over half.", "The remaining notes are on the crystal's structure and ground state.", "r²SCAN puts Cu's and Ag's filled d levels too high, so such a compound's gap is typically 0.6 to 1.1 eV too narrow, and can close."], "caution": "Some of these results are doubtful; see the notes after them.", "values": {"sites": {"Lu": {"Vzz_1e21_V_per_m2": 4.19, "asymmetry": 0.48, "isotope": "175Lu", "quadrupole_coupling_size_MHz": 353, "highest_NQR_line_MHz": 73.9}, "Cu": {"Vzz_1e21_V_per_m2": 0.75, "asymmetry": 0.94, "Vzz_axis": "along b", "isotope": "63Cu", "quadrupole_coupling_size_MHz": 3.98, "highest_NQR_line_MHz": 2.27}, "Zr": {"Vzz_1e21_V_per_m2": -3.22, "asymmetry": 0.56, "isotope": "91Zr", "quadrupole_coupling_size_MHz": 13.7, "highest_NQR_line_MHz": 3.9}, "S1": {"Vzz_1e21_V_per_m2": 3.44, "asymmetry": 0.52, "isotope": "33S", "quadrupole_coupling_size_MHz": 5.78, "highest_NQR_line_MHz": 3.02}, "S2": {"Vzz_1e21_V_per_m2": 3.61, "asymmetry": 0.22, "isotope": "33S", "quadrupole_coupling_size_MHz": 6.06, "highest_NQR_line_MHz": 3.05}}}, "structure": {"cell": {"a": 7.436, "b": 7.505, "c": 10.585}, "sites": [["Lu", "4a", 0, 0, 0], ["Cu", "4e", 0, 0.25, 0.6223], ["Zr", "4c", 0.25, 0.25, 0.25], ["S", "8h", 0, 0.0088, 0.2523], ["S", "8i", 0.2495, 0.25, 0.4919]], "relaxed_in": "r²SCAN", "starting_structure": "a guess, made by putting other elements into another crystal's structure, and relaxing or resizing it with learned potentials"}, "ground_state": {"method": "r²SCAN", "program": "dft", "energy_above_hull_meV_per_atom": 0, "magnetic_order": "none"}, "notes_on_the_results": {"notes": ["By Löwdin's projections, Cu's d orbitals hold 9.77 electrons, and dxy + dx²−y² − (dxz + dyz)/2 − dz² is +0.01, with z along the axis of Vzz. These counts move charge from anions to cations, so they compare only between sites with like neighbours, and to about 0.03 electron. A positive imbalance makes Vzz more positive, but uneven p orbitals, which aren't counted, often outweigh it.", "Where the asymmetry is near 1, Vzz's sign and axis say little."]}, "run_times": {"this_property": ["r²SCAN single point with electric field gradients, 2 runs (14 atoms): 16 s (300 k-points) and 29 s (9×9×9 k-mesh) on 16 vCPUs (Intel Xeon).", "r²SCAN single point (14 atoms, 300 k-points): 26 s on 16 vCPUs (Intel Xeon).", "Together these used 19 vCPU-minutes."]}}